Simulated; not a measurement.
{"material": "amorphous Si₅₄Al₂₆Y₁₄B₆ oxynitride with 45% N", "nominal_atomic_percent": {"Al": 10.63, "B": 2.45, "N": 26.59, "O": 32.5, "Si": 22.09, "Y": 5.73}, "how_its_cells_were_made": "The learned potential PET-MAD-S 1.6 cooled 6 melts of about 101 atoms (starting temperature 4000 to 4400 K) at 110 to 120 K/ps, with its pressure corrected to DFT's, to 45% of their starting temperature, and then to 300 K in a few ps. VASP, in r²SCAN+rVV10 without spin, then relaxed each glass's atoms and volume at 0 K. Springs kept the hot anions from pairing. So fast a quench leaves more disorder than a real glass has, and the composition may really crystallise or unmix.", "caution": "Some of these results are doubtful; see the notes after them.", "cell": "Number 4 of 6. One cell's values scatter about the glass's.", "atoms_in_the_cell": {"Al": 10, "B": 3, "N": 27, "O": 32, "Si": 22, "Y": 6}, "structure": {"method": "A learned potential's quench, last relaxed in r²SCAN+rVV10 by our DFT code.", "cubic_cell_side_angstrom": 10.56, "positions_angstrom": {"Al": [[4.04, 4.63, 0.47], [9.37, 4.03, 2.22], [2.64, 0.93, 6.13], [3.71, 8.22, 3.74], [6.45, 2.65, 1.67], [4.75, 9.7, 6.47], [5.02, 5.82, 5.21], [1.04, 10.51, 9.5], [6.5, 1.72, 7.32], [1.66, 9.75, 1.69]], "B": [[3.07, 1.45, 0.3], [1.03, 9.59, 3.69], [9.26, 3.66, 7.03]], "N": [[0.31, 10.55, 3.13], [9.35, 4.65, 0.51], [10.08, 3.6, 8.25], [3.55, 6.85, 4.99], [4.93, 1.95, 8.39], [5.12, 4.62, 2.01], [4.91, 7.46, 2.44], [4.45, 10.1, 3.23], [0.89, 5.45, 5.26], [3.0, 3.09, 0.58], [6.71, 0.73, 1.77], [4.86, 2.08, 2.97], [9.05, 7.4, 5.2], [0.33, 2.86, 2.43], [1.98, 8.73, 3.33], [4.37, 0.73, 0.41], [4.59, 9.8, 8.32], [8.85, 4.81, 6.24], [9.1, 1.94, 4.04], [0.46, 9.33, 0.32], [4.68, 4.6, 9.24], [8.25, 9.74, 10.18], [9.05, 8.58, 7.7], [2.57, 1.04, 9.47], [1.5, 2.07, 6.88], [3.15, 4.99, 6.99], [9.26, 2.2, 6.6]], "O": [[7.28, 6.32, 1.52], [2.79, 3.95, 3.49], [5.79, 8.76, 5.45], [5.16, 4.1, 4.66], [1.1, 5.25, 9.61], [2.88, 9.67, 6.25], [8.56, 9.2, 1.95], [9.35, 5.05, 3.68], [1.72, 7.23, 7.02], [2.02, 1.03, 1.32], [6.46, 6.16, 4.03], [6.37, 3.02, 10.56], [0.45, 9.33, 5.94], [6.68, 8.31, 8.39], [4.52, 0.81, 5.77], [2.6, 1.38, 4.43], [7.29, 0.26, 7.83], [9.24, 1.12, 1.32], [2.9, 8.74, 0.77], [7.67, 3.55, 2.48], [5.74, 5.83, 6.85], [10.32, 0.72, 8.65], [5.3, 8.2, 10.54], [9.47, 7.22, 0.26], [3.36, 6.32, 0.46], [4.19, 7.17, 8.43], [6.97, 1.71, 5.58], [6.92, 3.36, 7.91], [0.61, 2.82, 10.35], [1.55, 9.15, 8.48], [7.64, 5.92, 9.41], [8.59, 10.08, 5.35]], "Si": [[4.43, 5.62, 7.88], [4.12, 7.69, 0.97], [5.17, 8.37, 8.95], [4.16, 0.96, 4.11], [9.44, 8.81, 6.1], [10.42, 4.19, 9.82], [8.54, 1.2, 5.4], [10.53, 1.97, 7.69], [1.46, 2.65, 1.19], [5.8, 3.3, 9.09], [4.23, 0.63, 9.22], [4.33, 3.72, 3.27], [1.64, 8.81, 6.92], [9.81, 5.8, 5.1], [7.91, 9.51, 8.52], [9.43, 8.82, 0.51], [8.02, 0.05, 1.09], [5.94, 6.07, 2.43], [9.99, 1.36, 2.77], [8.33, 5.98, 0.27], [2.32, 6.08, 5.93], [5.06, 0.49, 1.92]], "Y": [[1.55, 7.35, 9.88], [1.12, 3.27, 4.64], [7.83, 6.54, 7.43], [2.54, 3.35, 8.61], [7.49, 3.78, 4.63], [7.27, 8.44, 3.96]]}}, "density": {"method": "The volume that VASP's r²SCAN+rVV10 gave after the learned potential's quench.", "known_error": "It was 4% from the measured density (root mean square) in 45 oxide glasses and dense films.", "g_per_cm3": 3.31}, "thermal_conductivity": {"method": "Calculated by the harmonic theory of Allen and Feldman, in r²SCAN+rVV10 without spin, by our plane-wave PAW DFT code. That relaxed the cell's atoms again at its volume, to 0.003 eV/Å, and found its force constants by perturbation theory, at 500 eV and Γ. They were interpolated to 4×4×4 wavevectors, with the long-ranged forces of the Born charges. A mode's diffusivity sums its couplings to the others by the heat flux, and we gave that sum's delta function a Gaussian's standard deviation of 1.6 meV, which is four spacings of the lower half of the modes. The modes have Bose–Einstein statistics, and the structure is frozen at every temperature. Anharmonicity, the long free paths of sound waves, any electrons' heat and a film's interfaces are left out.", "known_error": "It usually reads low, and it failed its check on films. For about 55 bulk oxide glasses at room temperature, it gave a median 0.8 of the measured value, and 0.65 to 1.1 for eight in ten. About a quarter of those were measured as diffusivities, which we multiplied by our own heat capacities. For 19 oxide and nitride films the median was 0.8 too, but that range was 0.5 to 1.6, and it predicted the changes between one laboratory's films no better than assuming none. In–Zn and In–Ga–Zn oxides read 0.45 to 0.75, and no oxide of Hf or Zr could be checked. Other temperatures are nearly unchecked, and the cold values can be much lower still, as Si₃N₄'s was at 100 K.", "at_300_k_w_per_m_k": 1.06, "along_x_y_and_z_at_300_k_w_per_m_k": [0.989, 1.14, 1.05], "by_temperature_w_per_m_k": {"100 K": 0.445, "150 K": 0.671, "200 K": 0.841, "250 K": 0.967, "300 K": 1.06, "400 K": 1.19, "500 K": 1.26, "600 K": 1.31}}, "dielectric_response": {"method": "Perturbation theory in r²SCAN+rVV10 by our DFT code, on a shifted 2×2×2 mesh, with the ions' part from the harmonic modes at Γ. One soft mode can dominate that part in a cell.", "known_error": "These weren't themselves checked against measurements. In 356 oxide cells both constants were a median 2% above those of a method in VASP, whose static constant erred by about 25% against measured oxides. That one was 1.6 to 1.8 times too high for five of nine films with much La or Zr, and only 0.4 to 0.6 of the four highest measured constants, those of Nb₂O₅, SrTa₂O₆, LaLuO₃ and a bismuth borate.", "electronic_dielectric_constant": 3.48, "static_dielectric_constant": 9.94, "mean_born_charges_e": {"Al": 2.85, "B": 1.96, "N": -2.33, "O": -2.0, "Si": 3.21, "Y": 3.65}}, "notes_on_the_results": {"caution": ["In this cell, as last relaxed in r²SCAN+rVV10 by our DFT code, boron has only two neighbours within 2 Å at 1 of 3 sites. The learned potential's fast quench often leaves such atoms, which a real glass needn't have. In r²SCAN+rVV10, cells with them typically have a harmonic mode at 1,800 to 2,100 cm⁻¹, which cells without them lack."]}, "run_times": ["r²SCAN+rVV10 relaxation, perturbation theory with a field and Allen–Feldman sums in our DFT code (100 atoms): 351 s on 16 vCPUs (AMD EPYC)."]}